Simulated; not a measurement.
{"formula": "V4MoFe", "space_group": "P4/mmm", "property": "magnetic ground state among collinear orders", "method": {"name": "r²SCAN", "program": "dft", "known_error": "On metals of V to Ni other than oxides and halides in our tests, it told rightly whether a magnet has a net moment or is an antiferromagnet in 82 of 96, made strong magnets' net moments 14% too large on average, and gave moments to 13 of 22 that have no magnetic order. Its competing phases and elements may have used any of our builds. Put on one zero, their energies agreed within 0.13 meV per atom in nine of ten, but about one magnetic run in fifty ended in another state."}, "notes": ["The moments are spins alone, and a site's is that within a sphere whose radius is about 0.4 of its atom's shortest bond.", "A label such as V1 counts that element's sites, in the structure's order.", "Plain r²SCAN's moments in the antiferromagnetic metals that we tested were about right where the measured ones are large, but 1 to 2 μB too high where those are about 2 μB or less. Plain r²SCAN also gives moments, small or large, to many metals that have no magnetic order."], "caution": "Some of these results are doubtful; see the notes after them.", "values": {"magnetic_order": "antiferromagnetic", "kind_of_order_is_decided_in_this_method": true, "net_moment_μB_per_formula_unit": 0.0, "site_moments_μB": {"V1": [1.04, -1.04], "V2": [0.42, -0.42], "Fe": [2.24, -2.24]}, "list_of_orders": [{"order": "the ground state's order (spins opposed in all of the Fe–V1 pairs at 2.55 Å, none of the Fe–Fe pairs at 2.99 Å and all of the V1–V1 pairs at 6.11 Å)", "energy_meV_per_magnetic_atom": -5.3}, {"order": "spins opposed in all of the Fe–V1 pairs at 2.55 Å, none of the Fe–Fe pairs at 2.99 Å and none of the V1–V1 pairs at 6.11 Å", "energy_meV_per_magnetic_atom": 0}, {"order": "spins opposed in half of the Fe–Fe pairs at 2.99 Å (no moment on V and 1.5 μB on Fe)", "energy_meV_per_magnetic_atom": 71}]}, "structure": {"cell": {"a": 2.993, "c": 8.944}, "sites": [["V", "2g", 0, 0, 0.3401], ["V", "2h", 0.5, 0.5, 0.1717], ["Mo", "1a", 0, 0, 0], ["Fe", "1d", 0.5, 0.5, 0.5]], "relaxed_in": "r²SCAN", "starting_structure": "a calculated one from the Alexandria database"}, "ground_state": {"method": "r²SCAN", "program": "dft", "energy_above_hull_meV_per_atom": 0}, "notes_on_the_results": {"notes": ["By their coarse meshes of k-points, the list's energies can be several meV off.", "Spins are opposed in all of the Fe–V1 pairs at 2.55 Å and in none of the V1–V1 pairs at 2.86 Å. The spins form alternating (001) layers, 1.4 to 6.1 Å apart.", "This is the lowest state found from 35 collinear starts. The list's distances and energies, per magnetic atom, are from rougher runs with fewer k-points, on the structure relaxed from parallel spins. With the two compared states relaxed and with the full k-points, this state lies 10.8 meV per magnetic atom below the state that parallel spins led to. Some spins of a parallel start turned over by themselves, so there is no relaxed parallel state to compare with. The list leaves out further states, from +89 up. The atoms that count as magnetic here are half of the V and all of the Fe."]}}